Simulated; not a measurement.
{"formula": "LiICl6", "space_group": "C2/m", "property": "Bader charges", "method": {"name": "r²SCAN+rVV10, with Bader's analysis of the density", "program": "our DFT code", "known_error": "In our tests on over 100 crystals, our DFT code's and VASP's mean charges of an element differed by 0.01 e in the median, and by about 0.3 e at most, in perchlorates, where our DFT code's match a calculation with all the electrons."}, "notes": ["A Bader charge is not an oxidation state: in a salt it's usually smaller, and in an alloy it also counts how the atoms share the space.", "Our own script averages the atoms' charges, and gives any maximum of the density on a bond between two like atoms of a non-metal or metalloid to those atoms.", "The values leave out spin–orbit coupling.", "The remaining notes are on the crystal's structure and ground state.", "The gap of a halide in r²SCAN+rVV10 is typically 25 to 35% too narrow, by our tests.", "With spin–orbit coupling a gap in r²SCAN+rVV10 is usually too narrow, so it needn't be nearer the real one than the gap without."], "caution": "The crystal's structure or ground state is in some doubt; see the notes after the results.", "values": {"mean_charges_e": {"Li": 0.91, "I": 1.81, "Cl": -0.45}, "mean_basin_volumes_Å3": {"Li": 3.7, "I": 16.9, "Cl": 30.3}}, "structure": {"cell": {"a": 6.364, "b": 10.777, "c": 7.2, "beta": 124.8}, "sites": [["Li", "2a", 0, 0, 0], ["I", "2c", 0, 0, 0.5], ["Cl", "4i", 0.472, 0, 0.7346], ["Cl", "8j", 0.0046, 0.1606, 0.7543]], "relaxed_in": "r²SCAN+rVV10", "starting_structure": "a calculated one from the Alexandria database"}, "ground_state": {"method": "r²SCAN+rVV10", "program": "our DFT code", "energy_above_hull_meV_per_atom": 46, "magnetic_order": "none"}, "notes_on_the_results": {"notes": ["The remaining notes are on the crystal's structure and ground state.", "The crystal's relaxation moved far from the starting structure."]}, "run_times": {"this_property": ["Our DFT code, r²SCAN+rVV10 single point with Bader charges (8 atoms, 216 k-points): 34 s on 4 vCPUs (Intel Xeon)."]}}